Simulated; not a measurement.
{"formula": "Li2CuH3", "space_group": "C2/c", "property": "orbital make-up of the electronic states", "method": {"name": "r²SCAN, with Löwdin's projections of the states", "program": "our DFT code", "known_error": "In our tests on 61 crystals, our DFT code and VASP agreed within 0.05 eV on a centre and 1 point on a share nine times in ten, but another choice of orbitals often changes a share by 10 to 60% of itself, and typically moves a centre by 0.1 eV, or by 0.3 for an early metal's d and 0.7 for a metal's p."}, "notes": ["Our DFT code projects the states on free atoms' orbitals, made orthogonal by Löwdin's method, and our own script averages over energy, so counts and shares are approximate.", "A shell's centre is the mean energy of the middle 80% of its filled states, over all its element's atoms, and its marks are the means around their 10% and 90% points. Its count includes its share of the bonds, so a formally empty shell has one too.", "Energies are from the valence-band top, and states are counted down to −12 eV. A shell may have gaps between its marks, so its centre is a mean and needn't be a level. Weight in a distant band can pull a mark far out, and the centre too.", "The shares of the highest filled and the lowest empty state are means over any states that are degenerate with them. Those within 0.3 eV can differ, since a flatter band nearby can outweigh that state.", "The remaining notes are on the crystal's structure and ground state.", "The gap in r²SCAN is typically 20 to 30% too narrow, by our tests."], "caution": "Some of these results are doubtful; see the notes after them.", "values": {"filled_shells": {"Cu 3d": {"electrons_per_atom": 9.8, "centre_eV": -2.51, "lower_mark_eV": -4.5, "upper_mark_eV": -1.2}, "H 1s": {"electrons_per_atom": 1.5, "centre_eV": -4.16, "lower_mark_eV": -6.9, "upper_mark_eV": -0.8}}, "shares_within_0.3_eV_of_the_valence_band_top_percent": {"Cu 3d": 47, "H 1s": 46, "the rest": 8}, "shares_within_0.3_eV_of_the_conduction_band_bottom_percent": {"H 1s": 3, "Cu 3d": 3, "the rest": 94}, "shares_of_the_highest_filled_state_percent": {"H 1s": 48, "Cu 3d": 46, "the rest": 5}, "shares_of_the_lowest_empty_state_percent": {"Cu 3d": 2, "H 1s": 2, "the rest": 96}}, "structure": {"cell": {"a": 4.793, "b": 8.76, "c": 9.998, "beta": 92.4}, "sites": [["Li", "8f", 0.2128, 0.1073, 0.426], ["Li", "8f", 0.2449, 0.3016, 0.1413], ["Cu", "8f", 0.2131, 0.4982, 0.3344], ["H", "4e", 0, 0.6118, 0.25], ["H", "4e", 0, 0.9776, 0.25], ["H", "8f", 0.1693, 0.3274, 0.3872], ["H", "8f", 0.1977, 0.1077, 0.0414]], "relaxed_in": "r²SCAN", "starting_structure": "a calculated one from the Alexandria database"}, "ground_state": {"method": "r²SCAN", "program": "our DFT code", "energy_above_hull_meV_per_atom": 14, "magnetic_order": "none"}, "notes_on_the_results": {"notes": ["The rest of the states lies in shells that aren't named, such as most elements' outer s, or in no orbital, as between the atoms. At the conduction-band bottom it is so large that the named shells are a poor description. Most metals' empty p shells aren't projected on, so their neighbours' counts and shares take in part of that weight."]}, "run_times": {"this_property": ["Our DFT code, r²SCAN single point with density of states (24 atoms, 108 k-points, 1,014-point k-mesh for the density of states): 15 s on 16 vCPUs (AMD EPYC)."]}}